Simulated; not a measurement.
{"formula": "C12H8Cl2N2O5", "space_group": "P-1", "property": "Bader charges", "method": {"name": "r²SCAN+rVV10, with Bader's analysis of the density", "program": "our DFT code", "known_error": "In our tests on over 100 crystals, our DFT code's and VASP's mean charges of an element differed by 0.01 e in the median, and by about 0.3 e at most, in perchlorates, where our DFT code's match a calculation with all the electrons."}, "notes": ["Sites are numbered by element in the order of the structure's list, and are given only where an element's atoms differ by 0.05 e or more.", "A Bader charge is not an oxidation state: in a salt it's usually smaller, and in an alloy it also counts how the atoms share the space.", "Our own script averages the atoms' charges, and gives any maximum of the density on a bond between two like atoms of a non-metal or metalloid to those atoms."], "caution": "The crystal's structure or ground state is in some doubt; see the notes after the results.", "structure": {"cell": {"a": 6.022, "b": 9.842, "c": 10.939, "alpha": 83.42, "beta": 75.35, "gamma": 77.08}, "sites": [["C", "2i", -0.0107, 0.3975, 0.3098], ["C", "2i", 0.0491, 0.2904, 0.3988], ["C", "2i", 0.1077, 0.5075, 0.2891], ["C", "2i", 0.2145, 0.1137, 0.0829], ["C", "2i", 0.2792, 0.5052, 0.3538], ["C", "2i", 0.2949, 0.001, 0.1596], ["C", "2i", 0.3277, 0.2255, 0.0588], ["C", "2i", 0.3284, 0.3929, 0.4381], ["C", "2i", 0.4167, 0.8802, 0.8087], ["C", "2i", 0.4225, 0.1184, 0.7041], ["C", "2i", 0.4796, 0.0027, 0.2153], ["C", "2i", 0.4868, 0.769, 0.8895], ["H", "2i", 0.0637, 0.593, 0.2224], ["H", "2i", 0.0688, 0.115, 0.0415], ["H", "2i", 0.2086, 0.5321, 0.8076], ["H", "2i", 0.2793, 0.877, 0.7623], ["H", "2i", 0.2992, 0.1623, 0.5532], ["H", "2i", 0.3742, 0.5896, 0.3371], ["H", "2i", 0.4041, 0.6794, 0.9103], ["H", "2i", 0.4618, 0.3839, 0.4906], ["O", "2i", 0.044, 0.3539, 0.9617], ["O", "2i", 0.1759, 0.6127, 0.7492], ["O", "2i", 0.3685, 0.0777, 0.6076], ["O", "2i", 0.3691, 0.4258, 0.9309], ["O", "2i", 0.3925, 0.2392, 0.7308], ["N", "2i", 0.2133, 0.2878, 0.4598], ["N", "2i", 0.2412, 0.3429, 0.9782], ["Cl", "2i", 0.1006, 0.845, 0.5665], ["Cl", "2i", 0.1506, 0.8632, 0.1879]], "relaxed_in": "r²SCAN+rVV10", "starting_structure": "a measured one from the Crystallography Open Database"}, "values": {"mean_charges_e": {"C": 0.34, "H": 0.25, "O": -0.93, "N": -0.48, "Cl": -0.2}, "charges_of_unlike_sites_e": {"C1": 0.62, "C2": 0.72, "C3": -0.01, "C4": 0.06, "C5": -0.01, "C6": 0.09, "C7": 0.23, "C8": 0.54, "C9": 0.0, "C10": 1.74, "C11": 0.01, "C12": 0.03, "H1": 0.11, "H2": 0.13, "H3": 0.63, "H4": 0.12, "H5": 0.64, "H6": 0.11, "H7": 0.14, "H8": 0.08, "O1": -0.49, "O2": -1.2, "O3": -1.22, "O4": -0.49, "O5": -1.23, "N1": -1.34, "N2": 0.37}, "mean_basin_volumes_Å3": {"C": 9.3, "H": 4.7, "O": 15.8, "N": 10.6, "Cl": 28.1}}, "ground_state": {"method": "r²SCAN+rVV10", "program": "our DFT code", "energy_above_hull_meV_per_atom": 381, "magnetic_order": "none"}, "notes_on_the_results": {"notes": ["The remaining notes are on the crystal's structure and ground state.", "Its volume ends 5% smaller than in the measured structure from which it began. The calculation leaves out thermal and zero-point expansion.", "In our tests on crystals of molecules, so narrow a gap in r²SCAN+rVV10 was typically 25 to 40% narrower than HSE06's, which may itself be too narrow."]}, "run_times": {"this_property": ["Our DFT code, r²SCAN+rVV10 single point with Bader charges (58 atoms, 72 k-points): 35 s on 16 vCPUs (AMD EPYC)."]}}